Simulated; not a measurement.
{"formula": "CaCrTeO6", "space_group": "P-31c", "property": "effective masses", "method": {"name": "r²SCAN without spin–orbit coupling or phonons, as the bare bands' conductivity masses, averaged over each edge's carriers at 300 K", "program": "The DFT code and BoltzTraP2 26.3.1", "known_error": "We have no test on magnets or on bands as narrow as its electrons' and holes', whose masses depend strongly on the functional, and whose real carriers often hop as small polarons."}, "notes": ["A carrier's mass is the harmonic mean over directions.", "The distance to the next band is the least at one k-point, among the states within 0.1 eV of the edge.", "The masses are averaged over magnetic domains.", "The moments are held in their order, which a real crystal may have lost at 300 K. Another order, even of nearly the same energy, can halve or double a heavy mass.", "Values are capped at 50 mₑ. A heavier mass is only rough, and the interpolation's noise can make it far too light.", "The remaining notes are on the crystal's structure and ground state.", "r²SCAN can choose the wrong magnetic order, or give one to a crystal that really has none."], "caution": "Some of these results are doubtful; see the notes after them.", "values": {"electron_mass_mₑ": 39, "electron_masses_by_direction_mₑ": {"in the ab plane": 33, "along c": "over 50"}, "electron_density_of_states_mass_mₑ": 15, "effective_density_of_conduction_states_at_300_K_per_cm3": 1.5e+21, "distance_to_the_next_conduction_band_of_its_spin_eV": 0.0, "hole_mass_mₑ": 11, "hole_masses_by_direction_mₑ": {"in the ab plane": 8.0, "along c": "over 50"}, "hole_density_of_states_mass_mₑ": 11, "effective_density_of_valence_states_at_300_K_per_cm3": 9.1e+20, "distance_to_the_next_valence_band_of_its_spin_eV": 0.0}, "structure": {"cell": {"a": 5.083, "c": 10.082}, "sites": [["Ca", "2b", 0, 0, 0], ["Cr", "2c", "1/3", "2/3", 0.25], ["Te", "2d", "2/3", "1/3", 0.25], ["O", "12i", -0.0021, 0.373, 0.6444]], "relaxed_in": "r²SCAN", "starting_structure": "a calculated one from the Alexandria database"}, "ground_state": {"method": "r²SCAN", "program": "dft", "energy_above_hull_meV_per_atom": 17, "magnetic_order": "antiferromagnetic"}, "notes_on_the_results": {"notes": ["Electrons: 33.3 mₑ in the ab plane and 57 along c, with a harmonic mean of 38.7. Their density-of-states mass, with all bands and valleys, is 15.4 mₑ. At the edge's own wavevector, the next band of its spin lies 0.08 eV higher. Among the states within 0.1 eV of the edge, that vertical distance falls to zero.", "Holes: 8.04 mₑ in the ab plane and 52 along c, with a harmonic mean of 11.2. Their density-of-states mass, with all bands and valleys, is 11.0 mₑ. At the edge's own wavevector, the next band of its spin lies 0.03 eV lower. Among the states within 0.1 eV of the edge, that vertical distance falls to zero.", "The gap of these bands, 0.88 eV, is well under HSE06's, 2.82, but HSE06 can overstate the gaps of such compounds, so either may be the nearer.", "The magnetic cell is twice as large as the crystal's primitive cell. That folds the bands, so the next band can be the same one, brought from another wavevector.", "The remaining notes are on the crystal's structure and ground state.", "In its magnetic order, a distortion strains the crystal by up to 1.7% and shifts atoms by up to 0.06 Å, which is averaged out in the structure that is given.", "Without a U, the gap in r²SCAN of a compound with moments on an open d shell can be several times too narrow."]}, "run_times": {"this_property": ["r²SCAN single point with band energies, 5 runs (36 atoms, 112 k-points, spin-polarised): from 36 s (bands at 1 k-point) to 2.4 min (bands at 320 k-points) on 16 vCPUs (AMD EPYC), summing to 7.7 min.", "BoltzTraP2, band interpolation and Boltzmann transport (36 atoms, 12 bands, 165 irreducible k-points): 5 s on 4 vCPUs (AMD EPYC).", "Together these used 2.1 vCPU-hours."]}}